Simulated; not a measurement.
{"formula": "Rb2PtTe2", "space_group": "Immm", "property": "phonon spectrum", "method": {"name": "harmonic phonons by finite displacements in r²SCAN+rVV10", "program": "The DFT code for the forces and phonopy 4.13 for the interpolation, with our own scripts for the force constants and sums", "known_error": "In our tests of r²SCAN on insulators without moments, the highest optical frequency at Γ, without any longitudinal shift, was typically 1.3% from the measured one (91 crystals) and the entropy at 298 K 1.2% (62), with nine in ten within about 6 and 4%, but one soft polar mode was 30% too low."}, "notes": ["The force constants are from frozen waves at 5 distinct wavevectors, on a superlattice that is at least 7 Å across.", "The LO–TO splitting is from Born charges and ε∞ found by perturbation theory with r²SCAN.", "The optical frequencies at Γ are without the shift of the longitudinal modes.", "On a superlattice under 10 Å across the displacements may be off by 5% or more, since it has few of the long waves on which they rest.", "The sums over the modes are given whether or not the crystal survives to each temperature, and leave out anharmonicity and thermal expansion.", "An instability between the calculated wavevectors could be missed, as could a weak one to a uniform strain.", "The Debye temperature is that of a Debye spectrum with the same mean frequency, and can lie far from the usual one, which rests on the sound waves.", "The dispersion's lines are in the reciprocal axes of the conventional cell, and run from Γ up to the wave that doubles the primitive cell. A point with * is interpolated, which is least sure for the lowest branches, and can make a real mode imaginary. At ζ = 0 the longitudinal modes have their shift for that direction. On a superlattice under 10 Å across, a low mode with * can be off by half or more, as one was in our test of HfVGe. Here the interpolation may well make the lowest modes too soft.", "Wavevectors q are in the reciprocal axes of the conventional cell.", "The values leave out spin–orbit coupling.", "The remaining notes are on the crystal's structure and ground state.", "Without spin–orbit coupling, a narrow gap in r²SCAN+rVV10 of a compound of Sb, Te, Hg or Tl can be too wide as well as too narrow."], "caution": "Some of these results are doubtful; see the notes after them.", "values": {"has_imaginary_modes": false, "highest_frequency_cm-1": 185, "optical_frequencies_at_gamma_cm-1": [42, 50, 56, 69, 78, 85, 95, 116, 133, 163, 174, 181], "highest_longitudinal_frequency_at_gamma_cm-1": 185, "frequencies_at_zone_boundary_cm-1": {"q = (0, 0, 1)": [9, 36, 47, 52, 57, 58, 68, 82, 83, 102, 108, 133, 159, 174, 181], "q = (0, 1/2, 1/2)": [27, 29, 47, 47, 48, 49, 69, 83, 85, 94, 112, 134, 160, 175, 180], "q = (1/2, 0, 1/2)": [40, 42, 64, 66, 72, 73, 79, 81, 91, 101, 117, 133, 152, 169, 178], "q = (1/2, 1/2, 0)": [43, 53, 59, 62, 65, 72, 80, 85, 95, 96, 115, 135, 151, 165, 179]}, "dispersion_cm-1": {"(ζ, 0, 0)": {"ζ = 0": [0, 0, 0, 42, 50, 64, 69, 78, 85, 95, 116, 133, 163, 174, 185], "ζ = 1/4*": [14, 47, 51, 57, 65, 67, 74, 74, 94, 96, 109, 134, 149, 177, 183], "ζ = 1/2*": [38, 45, 54, 66, 76, 77, 78, 84, 90, 98, 117, 133, 152, 169, 178], "ζ = 3/4*": [41, 52, 58, 65, 65, 75, 77, 80, 86, 95, 96, 132, 147, 177, 182], "ζ = 1": [9, 36, 47, 52, 57, 58, 68, 82, 83, 102, 108, 133, 159, 174, 181]}, "(0, ζ, 0)": {"ζ = 0": [0, 0, 0, 42, 50, 56, 78, 83, 85, 95, 116, 133, 163, 176, 181], "ζ = 1/4*": [15, 18, 24, 45, 50, 53, 76, 78, 91, 92, 114, 134, 162, 176, 180], "ζ = 1/2*": [29, 31, 39, 47, 49, 51, 74, 76, 87, 97, 110, 134, 160, 175, 180], "ζ = 3/4*": [20, 40, 45, 47, 53, 57, 70, 79, 85, 104, 105, 133, 159, 174, 180], "ζ = 1": [9, 36, 47, 52, 57, 58, 68, 82, 83, 102, 108, 133, 159, 174, 181]}, "(0, 0, ζ)": {"ζ = 0": [0, 0, 0, 42, 50, 56, 69, 85, 88, 95, 128, 133, 163, 174, 181], "ζ = 1/4*": [4, 13, 21, 45, 49, 57, 67, 84, 88, 94, 126, 133, 162, 174, 181], "ζ = 1/2*": [7, 25, 38, 48, 53, 57, 64, 84, 91, 91, 122, 133, 161, 174, 181], "ζ = 3/4*": [9, 33, 47, 49, 57, 60, 63, 83, 86, 96, 114, 133, 160, 174, 181], "ζ = 1": [9, 36, 47, 52, 57, 58, 68, 82, 83, 102, 108, 133, 159, 174, 181]}}, "density_of_states": {"bin_width_cm-1": 10, "percent_of_modes": [0, 1, 2, 5, 8, 10, 10, 11, 10, 7, 5, 4, 0, 7, 3, 3, 1, 9, 4]}, "mean_frequency_cm-1": 94, "mean_frequency_by_element_cm-1": {"Rb": 71, "Pt": 104, "Te": 110}, "debye_temperature_of_the_mean_frequency_K": 179, "widest_gap_cm-1": 0, "zero_point_energy_meV_per_atom": 17.4, "vibrational_free_energy_meV_per_atom": {"50 K": 15, "100 K": 7, "200 K": -26, "298 K": -70, "600 K": -251, "1000 K": -551}, "vibrational_entropy_J_per_K_mol_atoms": {"50 K": 10.3, "100 K": 22.9, "200 K": 38.6, "298 K": 48.2, "600 K": 65.5, "1000 K": 78.2}, "isochoric_heat_capacity_J_per_K_mol_atoms": {"50 K": 14.6, "100 K": 21.1, "200 K": 23.8, "298 K": 24.4, "600 K": 24.8, "1000 K": 24.9}, "isochoric_specific_heat_at_298_K_J_per_g_K": 0.197, "mean_on_site_force_constant_N_per_m": {"Rb": 28, "Pt": 162, "Te": 109}, "rms_displacement_along_one_axis_at_298_K_Å": null, "rms_displacement_along_one_axis_at_0_K_Å": null, "rms_displacement_by_axis_at_298_K_Å": null}, "structure": {"cell": {"a": 3.998, "b": 8.076, "c": 10.631}, "sites": [["Rb", "4i", 0, 0, 0.2976], ["Pt", "2b", 0, 0.5, 0.5], ["Te", "4g", 0, 0.216, 0]], "relaxed_in": "r²SCAN+rVV10", "starting_structure": "a calculated one from the Materials Project"}, "ground_state": {"method": "r²SCAN+rVV10", "program": "dft", "energy_above_hull_meV_per_atom": 0, "magnetic_order": "none"}, "notes_on_the_results": {"notes": ["The zone's boundary is listed only where a wave doubles the cell. The softest mode there has 44% of its kinetic energy on Te, 31% on Pt and 25% on Rb, and moves the atoms mostly along a.", "The spectrum has no gap wider than 6 cm⁻¹.", "Every element moves unusually far, at least in one direction, so the interpolation may have made a sound branch too soft. So the displacements are unsettled and may be far off, and the sums at 50 to 200 K are less sure than the rest."]}, "run_times": {"this_property": ["r²SCAN+rVV10 single point, 17 runs: from 16 s (5 atoms, 128 k-points) to 34 s (10 atoms, 64 k-points) on 4 vCPUs (AMD EPYC), summing to 7.5 min.", "r²SCAN+rVV10 single point, 9 runs (10 atoms, 64 k-points): 9 to 12 s each on 16 vCPUs (AMD EPYC), summing to 94 s.", "r²SCAN DFPT permittivity and Born charges with their ground state (5 atoms, 96 k-points, further k-points of its own for the field's response): 53 s on 4 vCPUs (Intel Xeon 6975P-C).", "phonopy, phonon spectrum and thermal properties from given force constants (5 atoms): 2 s on 4 vCPUs (AMD EPYC).", "phonopy, phonon density of states from given force constants (5 atoms): 1 s on 4 vCPUs (AMD EPYC).", "phonopy, phonon dispersion from given force constants (5 atoms): 1 s on 4 vCPUs (AMD EPYC).", "Together these used 59 vCPU-minutes."]}}